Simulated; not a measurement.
{"formula": "CaAu2Si", "space_group": "Cmcm", "property": "orbital make-up of the electronic states", "method": {"name": "r²SCAN, with Löwdin's projections of the states", "program": "our DFT code", "known_error": "In our tests on 61 crystals, our DFT code and VASP agreed within 0.05 eV on a centre and 1 point on a share nine times in ten, but another choice of orbitals often changes a share by 10 to 60% of itself, and typically moves a centre by 0.1 eV, or by 0.3 for an early metal's d and 0.7 for a metal's p."}, "notes": ["Our DFT code projects the states on free atoms' orbitals, made orthogonal by Löwdin's method, and our own script averages over energy, so counts and shares are approximate.", "A shell's centre is the mean energy of the middle 80% of its filled states, over all its element's atoms, and its marks are the means around their 10% and 90% points. Its count includes its share of the bonds, so a formally empty shell has one too.", "Energies are from the Fermi level, and states are counted down to −12 eV, or −17 for Si 3p. A shell may have gaps between its marks, so its centre is a mean and needn't be a level. Weight in a distant band can pull a mark far out, and the centre too.", "Densities of states are of both spins, and are converged to about 5%, except beside narrow peaks and in dips. Those at the Fermi level are averaged over about 0.1 eV, so beside a steep edge they take in its tail.", "The rest of the states lies in shells that aren't named, such as most elements' outer s, or in no orbital, as between the atoms. Most metals' empty p shells aren't projected on, so their neighbours' counts and shares take in part of that weight.", "The empty d shell of Ca is projected on for the shares, and not for the counts.", "The d shell of Ca is wide enough to take in part of the neighbours' states, so its weight at the Fermi level can be too high.", "These states are calculated without spin–orbit coupling, which would split Au 5d."], "caution": "The crystal's structure or ground state is in some doubt; see the notes after the results.", "values": {"filled_shells": {"Au 5d": {"electrons_per_atom": 9.7, "centre_eV": -5.12, "lower_mark_eV": -6.5, "upper_mark_eV": -3.6}, "Si 3p": {"electrons_per_atom": 3.4, "centre_eV": -3.67, "lower_mark_eV": -7.1, "upper_mark_eV": -0.6}}, "states_at_the_fermi_level_per_eV_per_atom": 0.28, "mean_states_per_eV_per_atom_in_ranges_from_the_fermi_level": {"−1.5 to 0 eV": 0.36, "−0.3 to 0 eV": 0.31, "0 to 0.3 eV": 0.3, "0 to 1.5 eV": 0.29}, "shares_at_the_fermi_level_percent": {"Si 3p": 33, "Ca 3d": 24, "Au 5d": 14, "the rest": 29}, "states_at_the_fermi_level_per_eV_per_atom_of_its_element": {"Ca 3d": 0.27, "Au 5d": 0.078, "Si 3p": 0.37}}, "structure": {"cell": {"a": 4.194, "b": 10.375, "c": 7.105}, "sites": [["Ca", "4c", 0, 0.0541, 0.25], ["Au", "8f", 0, 0.356, 0.051], ["Si", "4c", 0, 0.7681, 0.25]], "relaxed_in": "r²SCAN", "starting_structure": "a calculated one from the Alexandria database"}, "ground_state": {"method": "r²SCAN", "program": "our DFT code", "energy_above_hull_meV_per_atom": 52, "magnetic_order": "none"}, "notes_on_the_results": {"notes": ["Within 1.5 eV of the Fermi level the density of states, per eV and atom and averaged over about 0.1 eV, is highest (0.51) at −1.05 eV. Within 1.5 eV of the Fermi level it is lowest (0.19) at +1.45 eV.", "The remaining notes are on the crystal's structure and ground state.", "Another structure of this formula, one from Alexandria in space group Cmcm too but with its atoms arranged differently, lies 13 meV per atom below the crystal."]}, "run_times": {"this_property": ["Our DFT code, r²SCAN single point with density of states, 2 runs (8 atoms, 405 k-points, 2,890-point k-mesh for the density of states): 18 to 19 s each on 16 vCPUs (AMD EPYC).", "Of these, the runs added for the analysis of the shells (methods run: r²SCAN) used 4.8 vCPU-minutes.", "Of these, the runs added for the analysis of the Fermi level (methods run: r²SCAN) used 5.1 vCPU-minutes.", "A calculation may also rest on runs that weren't added for it."]}}